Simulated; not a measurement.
{"formula": "ZnCoIrO6", "space_group": "P-31c", "property": "altermagnetism and spin splitting", "method": {"name": "r²SCAN+U (U = 2.3 eV on Co)", "program": "dft", "known_error": "Its classing of a given order agreed with a second analysis for all 137 antiferromagnets in our tests, so it is as sure as the calculated order and structure."}, "notes": ["These values belong to the calculated collinear order, which may well not be the real one, and another order would have others.", "The values leave out spin–orbit coupling.", "The remaining notes are on the crystal's structure and ground state.", "The magnetic orders were compared without spin–orbit coupling, which is strong on Ir, and can change which is lowest.", "r²SCAN+U can choose the wrong magnetic order, or give one to a crystal that really has none."], "caution": "The crystal's structure or ground state is in some doubt; see the notes after the results.", "values": {"is_altermagnet": false, "largest_spin_moment_within_a_sphere_μB": 0.62}, "structure": {"cell": {"a": 4.916, "c": 8.726}, "sites": [["Zn", "2b", 0, 0, 0], ["Co", "2c", "1/3", "2/3", 0.25], ["Ir", "2d", "2/3", "1/3", 0.25], ["O", "12i", 0.0038, 0.358, 0.132]], "relaxed_in": "r²SCAN+U (U = 2.3 eV on Co)", "starting_structure": "a calculated one from the Alexandria database"}, "ground_state": {"method": "r²SCAN+U", "program": "dft", "energy_above_hull_meV_per_atom": 133, "magnetic_order": "antiferromagnetic"}, "notes_on_the_results": {"notes": ["In the calculated order, spins are opposed in 2/3 of the Ir–Ir pairs at 4.92 Å and in 2/3 at 5.20 Å. The real crystal's pattern can be another.", "It isn't an altermagnet, since a translation takes one spin's atoms to the other's, which makes the two spins' bands the same at every k-point. None of the orders that were searched is one.", "The remaining notes are on the crystal's structure and ground state.", "In its magnetic order, a distortion strains the crystal by up to 0.3% and shifts atoms by up to 0.02 Å, which is averaged out in the structure that is given.", "The crystal comes out as a metal with its U, which suits insulators: a U favours moments, and an order of charges or orbitals that would open a gap can be missed."]}}